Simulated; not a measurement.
{"formula": "RaMg2H6", "space_group": "P4/mmm", "property": "relaxed structure and formation energy", "method": {"name": "r²SCAN", "program": "dft", "known_error": "On compounds other than oxides and halides in our tests, it missed measured formation enthalpies by 0.06 eV per atom and volumes by 1.6% on average."}, "notes": ["A learned potential took the relaxation's first steps, and DFT finished it. No distortion of lower symmetry was looked for, except any that an order of spins or orbitals brings, so the crystal may be unstable against one.", "The values with spin–orbit coupling rest on a further run, with no atom moved. All the others leave it out.", "The hull is built from a list of measured and predicted phases of these elements, in the same method. Most of those were relaxed by a learned potential and then loosely by DFT, which in a few left the potential's cell as it was.", "The formation energy leaves out zero-point energy, which matters with so much hydrogen.", "A label such as H1 counts that element's sites, in the structure's order.", "The formation energy is relative to bcc Ra, hcp Mg and H₂ molecules.", "Our list of phases has no other structure of this formula, so none was compared.", "Nearly all the compounds of Ra from which the hull is built are copies of like elements' compounds, so a missing competing phase is likelier than usual.", "Radium has no stable isotope, so this crystal is radioactive.", "The gap in r²SCAN is typically 20 to 30% too narrow, by our tests."], "structure": {"cell": {"a": 3.929, "c": 8.461}, "sites": [["Ra", "1a", 0, 0, 0], ["Mg", "2h", 0.5, 0.5, 0.2878], ["H", "1c", 0.5, 0.5, 0], ["H", "1d", 0.5, 0.5, 0.5], ["H", "4i", 0, 0.5, 0.2324]], "relaxed_in": "r²SCAN", "before_relaxation": {"source": "a guess, made by putting other elements into another crystal's structure, with its cell estimated from like compounds, by learned potentials and a fit to DFT's volumes", "space_group": "P4/mmm", "cell": {"a": 3.976, "c": 8.477}, "sites": [["Ra", "1a", 0, 0, 0], ["Mg", "2h", 0.5, 0.5, 0.2889], ["H", "1c", 0.5, 0.5, 0], ["H", "1d", 0.5, 0.5, 0.5], ["H", "4i", 0, 0.5, 0.2348]]}}, "values": {"formation_energy_eV_per_atom": -0.35, "energy_above_hull_meV_per_atom": 53, "cohesive_energy_eV_per_atom": 2.45, "band_gap_eV": 2.91, "gap_is_direct": false, "least_direct_gap_eV": 3.66, "density_g_per_cm3": 3.57, "volume_Å3_per_atom": 14.51, "magnetic_order": "none", "formation_energy_with_spin_orbit_eV_per_atom": -0.35, "band_gap_with_spin_orbit_eV": 2.92, "least_direct_gap_with_spin_orbit_eV": 3.67, "dimensions_of_bonding": 3, "is_polar": false, "nearest_neighbours_Å": {"Mg–H": 1.8, "Ra–H": 2.78}, "neighbours": {"Ra": "12 H at 2.78 Å [RaH₁₂ cuboctahedron]", "Mg": "6 H (1 at 1.80, 4 at 2.02 and 1 at 2.43 Å) [MgH₆ octahedron, uneven bonds, angles 77 to 103°]", "H1": "2 Mg at 2.43 Å (180° apart) and 4 Ra at 2.78 Å", "H2": "2 Mg at 1.80 Å (180° apart)", "H3": "2 Mg at 2.02 Å (153° apart) and 2 Ra at 2.78 Å"}, "shortest_distances_of_other_pairs_Å": {"Mg–Mg": 3.59, "Ra–Mg": 3.69, "Ra–Ra": 3.93}, "lowest_mixture_of_other_formulas": [{"formula": "Ra2Mg3H10", "space_group": "C2/m", "share_of_atoms": 0.833, "formation_energy_eV_per_atom": -0.431, "structure_is_by_analogy": true}, {"formula": "MgH2", "space_group": "P4_2/mnm", "share_of_atoms": 0.167, "formation_energy_eV_per_atom": -0.265, "structure_is_from": "the Materials Project"}], "energy_above_that_mixture_meV_per_atom": 53}, "notes_on_the_results": {"notes": ["Through its 12 H, Ra shares faces with 4 Ra and 8 Mg, and corners with 4 Ra. Through its 6 H, Mg shares faces with 4 Ra, and corners with 6 Mg (Mg–H–Mg 153 to 180°).", "The relaxed crystal is itself among the listed phases, one built by analogy with a form of BaMg₂H₆.", "No moments survive from a start with parallel spins.", "The band gap is indirect, from Γ to M. The least direct gap lies at X."]}, "run_times": {"relaxation_and_ground_state": ["The learned potential PET-MAD, first guess at the structure, which DFT may not use (9 atoms): 17 s on 4 vCPUs (AMD EPYC).", "r²SCAN single point, 3 runs (9 atoms): from 6 s (75 k-points) to 20 s (64 k-points, spin-polarised) on 4 vCPUs (Intel Xeon), summing to 36 s.", "r²SCAN relaxation (9 atoms, 64 k-points, 7 steps): 29 s on 4 vCPUs (Intel Xeon).", "r²SCAN single point with band energies, 2 runs (9 atoms, 64 k-points): 7 s (bands at 10 k-points) and 11 s (bands at 64 k-points) on 4 vCPUs (Intel Xeon).", "r²SCAN+SOC single point with band energies (9 atoms, 75 k-points, bands at 10 k-points): 27 s on 4 vCPUs (Intel Xeon).", "Together these used 8.5 vCPU-minutes."]}}